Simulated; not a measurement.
{"formula": "MnTiSb2O8", "space_group": "Cmmm", "property": "electric field gradients and quadrupole couplings", "method": {"name": "r²SCAN+U (U = 1.7 eV on Mn and 1.4 eV on Ti)", "program": "dft", "known_error": "In our tests on 74 crystals, none a known magnet or with a U, 83 quadrupole couplings lay typically 10% from the measured ones, but small ones can be far off, and in four salts with nearly degenerate d orbitals Fe's Mössbauer splittings were mostly 1.6 to 3 times too large."}, "notes": ["The gradients are for atoms at rest. Vzz is the tensor's principal value of largest size. A coupling is the size of eQVzz/h, for the isotope's tabulated quadrupole moment Q (Stone, IAEA, INDC(NDS)-0833, 2021). A site's number counts its element's sites in the structure's order.", "Spin–orbit coupling is left out, which can move the gradients at and beside Sb. In our tests it moved some heavy elements' by next to nothing, and Bi's in Bi₂Se₃ by over half.", "The gradients are those of the magnetic state, whose order, uneven filling of the orbitals or slight distortion can give a site a gradient or an asymmetry that the structure's symmetry forbids. Where it makes a site's atoms differ, the largest is given. An NQR line leaves out the hyperfine field of that order, which would split it.", "The remaining notes are on the crystal's structure and ground state.", "In our tests on oxides of divalent Mn or Ni, the gap in r²SCAN with a U was mostly too narrow, by up to 1.8 eV.", "r²SCAN+U can choose the wrong magnetic order, or give one to a crystal that really has none."], "caution": "Some of these results are doubtful; see the notes after them.", "values": {"sites": {"Mn": {"Vzz_1e21_V_per_m2": 1.97, "asymmetry": 1.0, "isotope": "55Mn", "quadrupole_coupling_size_MHz": 15.7, "highest_NQR_line_MHz": 4.15}, "Ti": {"Vzz_1e21_V_per_m2": 6.45, "asymmetry": 0.06, "isotope": "49Ti", "quadrupole_coupling_size_MHz": 38.5, "highest_NQR_line_MHz": 8.25}, "Sb": {"Vzz_1e21_V_per_m2": 10.8, "asymmetry": 0.66, "Vzz_axis": "along b", "isotope": "121Sb", "quadrupole_coupling_size_MHz": 141, "highest_NQR_line_MHz": 39.5}, "O1": {"Vzz_1e21_V_per_m2": -10.9, "asymmetry": 0.86, "isotope": "17O", "quadrupole_coupling_size_MHz": 6.74, "highest_NQR_line_MHz": 1.82}, "O2": {"Vzz_1e21_V_per_m2": -12.0, "asymmetry": 0.28, "isotope": "17O", "quadrupole_coupling_size_MHz": 7.42, "highest_NQR_line_MHz": 2.19}, "O3": {"Vzz_1e21_V_per_m2": 9.11, "asymmetry": 0.29, "isotope": "17O", "quadrupole_coupling_size_MHz": 5.64, "highest_NQR_line_MHz": 1.66}}}, "structure": {"cell": {"a": 6.527, "b": 6.781, "c": 6.213}, "sites": [["Mn", "2a", 0, 0, 0], ["Ti", "2d", 0, 0, 0.5], ["Sb", "4l", 0, 0.5, 0.2507], ["O", "4i", 0, 0.3141, 0], ["O", "4j", 0, 0.3044, 0.5], ["O", "8o", 0.2008, 0, 0.2716]], "relaxed_in": "r²SCAN+U (U = 1.7 eV on Mn and 1.4 eV on Ti)", "starting_structure": "a calculated one from the Alexandria database"}, "ground_state": {"method": "r²SCAN+U", "program": "dft", "energy_above_hull_meV_per_atom": 23, "magnetic_order": "antiferromagnetic"}, "notes_on_the_results": {"notes": ["By Löwdin's projections, Sb's p orbital along the axis of Vzz holds 0.57 electrons, and the two across it 0.59 each on average. These counts move charge from anions to cations, so they compare only between sites with like neighbours, and to about 0.03 electron. In our tests an imbalance of under 0.2 electron followed the gradient poorly.", "Where the asymmetry is near 1, Vzz's sign and axis say little."]}, "run_times": {"this_property": ["r²SCAN+U single point with electric field gradients (24 atoms, 128 k-points, spin-polarised): 22 s on 16 vCPUs (AMD EPYC).", "r²SCAN+U single point (24 atoms, 128 k-points, spin-polarised): 28 s on 16 vCPUs (AMD EPYC).", "Together these used 13 vCPU-minutes."]}}